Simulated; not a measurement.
{"formula": "CaCeI4", "space_group": "P2/m", "property": "band gap", "method": {"name": "HSE06, without phonons or spin–orbit coupling", "program": "dft", "known_error": "In our tests HSE06 left no gap in two magnets that are measured to have one of about 1 eV or more."}, "notes": ["The calculation keeps the crystal's symmetry, so it could miss a gap that needs orbitals or charges to order, or atoms to pair.", "The remaining notes are on the crystal's structure and ground state.", "r²SCAN leaves the 4f electron of trivalent Ce at the Fermi level, which can make an insulator a metal. A partly filled 4f shell has several states in r²SCAN, and a calculation can end in one that is up to 0.1 eV per atom above the lowest.", "Without a U, r²SCAN+rVV10 can turn an insulating oxide or halide with moments into a metal.", "r²SCAN+rVV10 can give a metal moments that are too large, or that the real one lacks, and can choose the wrong order."], "caution": "The crystal's structure or ground state is in some doubt; see the notes after the results.", "structure": {"cell": {"a": 8.045, "b": 4.304, "c": 7.609, "beta": 109.41}, "sites": [["Ca", "1a", 0, 0, 0], ["Ce", "1e", 0.5, 0.5, 0], ["I", "2m", 0.2252, 0, 0.735], ["I", "2n", 0.2457, 0.5, 0.2554]], "relaxed_in": "r²SCAN+rVV10", "starting_structure": "a calculated one from the Alexandria database"}, "values": {"band_gap_eV": 0.0}, "ground_state": {"method": "r²SCAN+rVV10", "program": "dft", "energy_above_hull_meV_per_atom": 57, "band_gap_eV": 0.0, "band_gap_with_spin_orbit_eV": 0.0, "magnetic_order": "antiferromagnetic", "kind_of_order_is_decided_in_this_method": false}, "notes_on_the_results": {"notes": ["The remaining notes are on the crystal's structure and ground state.", "Another structure of this formula, one built by analogy in space group C2/c, lies 16 meV per atom below the crystal.", "The magnetic order is undecided, since the lowest states are too close to rank with confidence."]}, "run_times": {"this_property": ["HSE06 single point with band energies, 2 runs (12 atoms, 40 k-points, bands at 8 k-points, spin-polarised): 25 to 60 min each on 32 vCPUs (Intel Xeon).", "PBEsol+U single point, 2 runs (12 atoms, 6 k-points, spin-polarised): 23 s to 2.1 min each on 4 vCPUs (Intel Xeon).", "PBEsol+U search for the lowest filling of the orbitals (12 atoms, 6 k-points, spin-polarised, light settings): 3.3 min on 4 vCPUs (Intel Xeon).", "Together these used 46 vCPU-hours."]}}